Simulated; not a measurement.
{"formula": "VSe4", "space_group": "C2/c", "property": "relaxed structure and formation energy", "method": {"name": "r²SCAN+rVV10", "program": "dft", "known_error": "On crystals of molecules or chains in our tests, it missed measured formation enthalpies by 0.07 eV per atom and volumes by 3% on average. Its competing phases and elements may have used any of our builds. Put on one zero, their energies agreed within 0.13 meV per atom in nine of ten, but about one magnetic run in fifty ended in another state."}, "notes": ["The hull is built from a list of measured and predicted phases of these elements, in the same method. Most of those were relaxed by a learned potential and then loosely by DFT, which in a few left the potential's cell as it was.", "In our tests the cohesive energies of 22 transition metals missed by 0.4 eV per atom on average, and a compound carries its elements' errors in proportion.", "A label such as Se1 counts that element's sites, in the structure's order.", "The formation energy is relative to bcc V and trigonal Se.", "Our list of phases has no other structure of this formula, so none was compared.", "Its gap is called direct or indirect in the zone of the magnetic cell, which is twice as large as the crystal's primitive cell and folds its bands.", "Without a U, the gap in r²SCAN+rVV10 of a compound with moments on an open d shell can be several times too narrow.", "r²SCAN+rVV10 can choose the wrong magnetic order, or give one to a crystal that really has none."], "values": {"formation_energy_eV_per_atom": -0.512, "energy_above_hull_meV_per_atom": 5, "cohesive_energy_eV_per_atom": 3.66, "band_gap_eV": 0.76, "gap_is_direct": false, "least_direct_gap_eV": 0.91, "density_g_per_cm3": 4.98, "volume_Å3_per_atom": 24.46, "magnetic_order": "antiferromagnetic", "kind_of_order_is_decided_in_this_method": true, "net_moment_μB_per_formula_unit": 0.0, "dimensions_of_bonding": 1, "is_polar": false, "nearest_neighbours_Å": {"Se–Se": 2.3, "V–Se": 2.53}, "neighbours": {"V": "8 Se at 2.53 to 2.65 Å and 2 V at 3.21 and 3.23 Å", "Se1": "1 Se at 2.31 Å and 2 V at 2.53 and 2.65 Å", "Se2": "1 Se at 2.31 Å and 2 V at 2.53 and 2.65 Å", "Se3": "1 Se at 2.30 Å and 2 V at 2.57 Å", "Se4": "1 Se at 2.30 Å and 2 V at 2.59 and 2.60 Å"}, "lowest_mixture_of_other_formulas": [{"formula": "V2Se9", "space_group": "C2/c", "share_of_atoms": 0.91, "formation_energy_eV_per_atom": -0.471, "structure_is_from": "the Materials Project"}, {"formula": "V5Se8", "space_group": "C2/m", "share_of_atoms": 0.09, "formation_energy_eV_per_atom": -0.987, "structure_is_from": "the Materials Project"}], "energy_above_that_mixture_meV_per_atom": 5}, "structure": {"cell": {"a": 13.448, "b": 10.898, "c": 7.103, "beta": 109.99}, "sites": [["V", "8f", 0.1254, 0.2486, 0.3754], ["Se", "8f", 0.0182, 0.3542, 0.0296], ["Se", "8f", 0.0331, 0.1429, 0.0436], ["Se", "8f", 0.2202, 0.2096, 0.7511], ["Se", "8f", 0.2477, 0.0648, 0.5379]], "relaxed_in": "r²SCAN+rVV10", "before_relaxation": {"source": "a guess, made by putting other elements into another crystal's structure, and relaxing or resizing it with learned potentials", "space_group": "C2/c", "cell": {"a": 13.629, "b": 11.713, "c": 7.597, "beta": 114.45}, "sites": [["V", "8f", 0.1376, 0.2493, 0.3866], ["Se", "8f", 0.0085, 0.3454, 0.0405], ["Se", "8f", 0.0346, 0.1515, 0.0626], ["Se", "8f", 0.2245, 0.1978, 0.7392], ["Se", "8f", 0.2477, 0.0721, 0.5267]]}}, "notes_on_the_results": {"notes": ["DFT reaches this structure both by itself and after a learned potential has taken the relaxation's first steps. No distortion of lower symmetry was looked for, except any that an order of spins or orbitals brings, so the crystal may be unstable against one.", "Through its 8 Se, V shares faces with 2 V.", "The strongest bonds, judged by their lengths, form chains, and the shortest contact between those is Se–Se at 3.22 Å."]}, "run_times": {"relaxation_and_ground_state": ["The learned potential PET-OMat, first guess at the structure, which DFT may not use (20 atoms): 11 s on 4 vCPUs (AMD EPYC).", "r²SCAN+rVV10 single point, 27 runs: from 10 s (20 atoms, 18 k-points, spin-polarised) to 36 s (40 atoms, 16 k-points, spin-polarised, light settings) on 16 vCPUs (AMD EPYC), summing to 10 min.", "r²SCAN+rVV10 single point, 2 runs (20 atoms, light settings): 16 s (32 k-points) and 18 s (30 k-points) on 4 vCPUs (AMD EPYC).", "r²SCAN+rVV10 relaxation, 17 runs: from 13 s (20 atoms, 24 k-points, 4 steps) to 84 s (40 atoms, 24 k-points, spin-polarised, 9 steps) on 16 vCPUs (AMD EPYC), summing to 12 min.", "r²SCAN+rVV10 relaxation (20 atoms, 36 k-points, spin-polarised, 11 steps): 16 min on 16 vCPUs (AMD EPYC).", "r²SCAN+rVV10 single point with band energies, 2 runs (40 atoms, 54 k-points, spin-polarised): 97 s (bands at 28 k-points) and 3.3 min (bands at 94 k-points) on 16 vCPUs (AMD EPYC).", "Together these used 11 vCPU-hours."]}}